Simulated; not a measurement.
{"formula": "La2Ni4InGe3", "space_group": "P-4m2", "property": "orbital make-up of the electronic states", "method": {"name": "r²SCAN, with Löwdin's projections of the states", "program": "our DFT code", "known_error": "In our tests on 61 crystals, our DFT code and VASP agreed within 0.05 eV on a centre and 1 point on a share nine times in ten, but another choice of orbitals often changes a share by 10 to 60% of itself, and typically moves a centre by 0.1 eV, or by 0.3 for an early metal's d and 0.7 for a metal's p."}, "notes": ["Our DFT code projects the states on free atoms' orbitals, made orthogonal by Löwdin's method, and our own script averages over energy, so counts and shares are approximate.", "A shell's centre is the mean energy of the middle 80% of its filled states, over all its element's atoms, and its marks are the means around their 10% and 90% points. Its count includes its share of the bonds, so a formally empty shell has one too.", "Energies are from the Fermi level, and states are counted down to −12 eV, or −17 for La 5d, In 5s, In 5p, Ge 4s and Ge 4p. A shell may have gaps between its marks, so its centre is a mean and needn't be a level. Weight in a distant band can pull a mark far out, and the centre too.", "Densities of states are of both spins, and are converged to about 5%, except beside narrow peaks and in dips. Those at the Fermi level are averaged over about 0.1 eV, so beside a steep edge they take in its tail.", "The rest of the states lies in shells that aren't named, such as most elements' outer s, or in no orbital, as between the atoms. Most metals' empty p shells aren't projected on, so their neighbours' counts and shares take in part of that weight.", "The d shell of La is wide enough to take in part of the neighbours' states, so its weight in the filled states and at the Fermi level can be too high.", "The f shell of La is empty in the free atom, so its count is mixed in from other states, and its weight in the filled states and at the Fermi level depends much on the projection.", "These states are calculated without spin–orbit coupling, which would split In 5p."], "structure": {"cell": {"a": 4.237, "c": 9.935}, "sites": [["La", "2g", 0, 0.5, 0.238], ["Ni", "1a", 0, 0, 0], ["Ni", "1b", 0.5, 0.5, 0], ["Ni", "2g", 0, 0.5, 0.6414], ["In", "1c", 0.5, 0.5, 0.5], ["Ge", "1d", 0, 0, 0.5], ["Ge", "2g", 0, 0.5, 0.8812]], "relaxed_in": "r²SCAN", "starting_structure": "a calculated one from the Alexandria database"}, "values": {"filled_shells": {"La 5d": {"electrons_per_atom": 2.2, "centre_eV": -2.65, "lower_mark_eV": -7.8, "upper_mark_eV": -0.3}, "La 4f": {"electrons_per_atom": 0.2, "centre_eV": -1.77, "lower_mark_eV": -4.6, "upper_mark_eV": -0.3}, "Ni 3d": {"electrons_per_atom": 8.9, "centre_eV": -1.84, "lower_mark_eV": -3.1, "upper_mark_eV": -0.8}, "In 5s": {"electrons_per_atom": 1.2, "centre_eV": -5.97, "lower_mark_eV": -9.2, "upper_mark_eV": -2.1}, "In 5p": {"electrons_per_atom": 2.2, "centre_eV": -3.44, "lower_mark_eV": -10.1, "upper_mark_eV": -0.4}, "Ge 4s": {"electrons_per_atom": 1.4, "centre_eV": -8.86, "lower_mark_eV": -10.0, "upper_mark_eV": -4.7}, "Ge 4p": {"electrons_per_atom": 3.1, "centre_eV": -3.08, "lower_mark_eV": -5.7, "upper_mark_eV": -0.7}}, "states_at_the_fermi_level_per_eV_per_atom": 0.68, "mean_states_per_eV_per_atom_in_ranges_from_the_fermi_level": {"−1.5 to 0 eV": 0.94, "−0.3 to 0 eV": 0.7, "0 to 0.3 eV": 0.61, "0 to 1.5 eV": 0.43}, "shares_at_the_fermi_level_percent": {"Ni 3d": 41, "La 5d": 22, "Ge 4p": 20, "In 5p": 7, "La 4f": 2, "Ge 4s": 1, "In 5s": 1, "the rest": 6}, "states_at_the_fermi_level_per_eV_per_atom_of_its_element": {"La 5d": 0.75, "La 4f": 0.08, "Ni 3d": 0.7, "In 5s": 0.041, "In 5p": 0.44, "Ge 4s": 0.03, "Ge 4p": 0.46}}, "ground_state": {"method": "r²SCAN", "program": "our DFT code", "energy_above_hull_meV_per_atom": 13, "magnetic_order": "none"}, "notes_on_the_results": {"notes": ["Within 1.5 eV of the Fermi level the density of states, per eV and atom and averaged over about 0.1 eV, is highest (2.46) at the lower end of that range. Within 1.5 eV of the Fermi level it is lowest (0.24) at +1.40 eV."]}, "run_times": {"this_property": ["Our DFT code, r²SCAN single point with density of states (10 atoms, 324 k-points, 1,792-point k-mesh for the density of states): 39 s on 16 vCPUs (AMD EPYC)."]}}